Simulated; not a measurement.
{"step": "SiBrCl2* → SiCl2* + Br*", "face": "C54-TiSi₂(131)", "about": "Part of a network of reactions for the thermal atomic layer deposition of TiSi2 on itself. The slab was cut from the crystal at rev-vdW-DF2's lattice (a = 4.805, b = 8.267, c = 8.541 Å), and is 7.5 Å thick, with its lowest 50% of atoms held and Si and Ti outermost. In rev-vdW-DF2 its surface energy is 10% above that of the lowest face that was tried, (111), at chemical potentials midway between those of the film's equilibria with its two neighbouring solids. In rev-vdW-DF2's tests of this slab with Cl, CO and an adatom, a finer k-mesh than the energies' moved an energy of adsorption by up to 0.01 eV (0.8%), a wider cell (where the site was the same) by 0.008 eV (0.5%), and more held layers by 0.01 eV (0.7%), where the percentages are of those energies' mean size. By rev-vdW-DF2's static energies this ending would take up more Si even at the film's Si-poor limit, so a lone fragment here binds to a face that would probably be partly covered. The film is taken to be this form of the crystal, though it may grow in another, or be amorphous.", "method": "Plane-wave PAW DFT in our DFT code. rev-vdW-DF2 made the structures and vibrations, from starts that learned potentials proposed, and r²SCAN+rVV10, optB88-vdW and RPBE are single points on those structures. optB88-vdW is close kin to rev-vdW-DF2, so their agreement shows little, and RPBE has no dispersion, so it binds large fragments too weakly. A star marks what is adsorbed. Each fragment is alone in its cell on a clean face, where a film that grows is crowded and rough. Energies are electronic, with no zero-point energy unless they say so. The slab is Ti24Si48, with its lowest 36 atoms held, in a cell of 1.11 nm² by 25 Å, with a dipole correction. Its k-mesh is 2×2 shifted for structures and 3×3 shifted for energies, which are extrapolated from a Gaussian smearing of 0.2 eV. Each energy had a search for lower electronic states. rev-vdW-DF2's also tested for a magnet, and the other methods have spin only where it found one. Wavenumbers are with the slab held still, so by the reduced mass the stretch of a bond to one of its atoms is too low, by up to about half where that atom is much the lighter. Reactants and products are each at their lowest found, and apart, from runs that aren't among those timed here. Atoms count as bonded within 1.22 times the sum of their covalent radii plus 0.1 Å, and hollows of different stacking aren't told apart.", "search": "The learned potential PET-MAD began 18 scans and 40 guesses with the bonds half made, and refined the lowest, which it also tried at 24 other places. Another learned potential climbed from 32 copies of the lowest tops. DFT tried 1 of the lowest paths, and a lower one may exist. Moves between sites and conformers are taken to be faster than the step. One calculator jumped between all these structures, which is the likely cause of any warning on its trajectory's energy.", "known_errors": ["Against 15 barriers of small molecules on Ru, Rh, Ir and NiAl, derived from measurements (three are those of functionals that match molecular beams, one of them RPBE), the mean absolute error was 0.41 eV (46% of the mean size) in rev-vdW-DF2, 0.50 (55%) in r²SCAN+rVV10, 0.35 (39%) in optB88-vdW and 0.16 (18%) in RPBE. On average rev-vdW-DF2 put the 7 from the gas 0.56 eV (77%) too low, the 5 splittings on the surface 0.29 eV (31%) too low and the 3 recombinations 0.28 eV (22%) too high. In rev-vdW-DF2, 29 differences between them of over 0.2 eV (0.87 on average) were 58% off, and 86% had the right sign. So rev-vdW-DF2 missed our pass mark (0.2 eV and 25%, with differences under 50% off and 85% right in sign). RPBE met it. Trends between faces are barely tested. No measured case had a halogen, a precursor or a large ligand, or was on Mo or a silicide.", "A random 162 steps were searched again on PET-MAD alone, about three times as hard and from another seed. In rev-vdW-DF2 its top was over 0.1 eV lower (about 14% of a typical barrier) in 24, and that much higher in 11. Only 10 of the lower ones were converged saddles that lead to the products, and those were at most 0.5 eV lower.", "As a test of the program alone, VASP made r²SCAN+rVV10 single points on the same structures for 1099 steps of smaller fragments without spin. Its barriers differed from our DFT code's by a mean 0.004 eV (0.6% of their mean size), and by at most 0.03."], "outcome": "The top is a saddle that was converged on DFT's forces, with a negative curvature along its mode. DFT relaxations from its two sides gave the structures before and after it. Those could stop at 0.05 eV/Å, so either may be a shelf and no true minimum.", "top_above_the_reactants_eV": {"rev-vdW-DF2": 0.02, "r²SCAN+rVV10": 0.05, "optB88-vdW": 0.01, "RPBE": 0.04, "range": "0.04 eV, of values near zero (0.04 eV without RPBE)"}, "reaction_energy_eV": {"rev-vdW-DF2": -1.1, "r²SCAN+rVV10": -1.31, "optB88-vdW": -1.09, "RPBE": -1.09, "range": "0.22 eV, 19% of their mean size (0.22 eV without RPBE)", "signs": "agree"}, "rates": {"about": "By transition-state theory, at kT/h over the highest in free energy of the top and the two sides, with no tunnelling, diffusion or count of equivalent paths. Where two fragments meet, a constant is per site, and is to be multiplied by both coverages. The adsorbate's atoms vibrate harmonically on a rigid slab, with imaginary modes and those under 50 cm⁻¹ raised to that, which understates the entropy of what is loosely bound.", "°C": [200, 300, 400], "forward": {"rev-vdW-DF2_zero_point_change_to_the_top_eV": -0.01, "rev-vdW-DF2_prefactor_over_the_top_at_300_°C_per_s": "3.7e+12", "log10_rate_constant_per_s": {"rev-vdW-DF2": [12.4, 12.4, 12.5], "r²SCAN+rVV10": [12.1, 12.2, 12.3], "optB88-vdW": [12.5, 12.5, 12.5], "RPBE": [12.2, 12.3, 12.3], "range": [0.4, 0.3, 0.2], "range_without_RPBE": [0.4, 0.3, 0.2]}}, "backward": {"rev-vdW-DF2_zero_point_change_to_the_top_eV": -0.01, "rev-vdW-DF2_prefactor_over_the_top_at_300_°C_per_s": "5.0e+12", "log10_rate_constant_per_s": {"rev-vdW-DF2": [0.9, 2.9, 4.4], "r²SCAN+rVV10": [-1.7, 0.8, 2.6], "optB88-vdW": [1.0, 3.1, 4.5], "RPBE": [0.7, 2.8, 4.3], "range": [2.7, 2.3, 1.9], "range_without_RPBE": [2.7, 2.3, 1.9]}}}, "in_rev-vdW-DF2": {"apart": {"SiBrCl2*": "Si to 1 Si and 2 Ti; Cl to 1 Ti; Br to 1 Ti", "Br*": "Br to 1 Ti", "SiCl2*": "Cl to 1 Ti (×2); Si to 3 Si and 2 Ti"}, "along_the_path": {"before": {"eV_against_the_top_on_the_structures_mesh": -0.02, "parting_Si2–Br4_Å": 2.55, "bonded": "Si to 1 Si and 2 Ti; Cl to 1 Ti; Br to 1 Ti"}, "top": {"eV_against_the_top_on_the_structures_mesh": 0.0, "parting_Si2–Br4_Å": 2.9, "bonded": "Si to 2 Ti; Cl to 1 Ti; Br to 1 Ti"}, "after": {"eV_against_the_top_on_the_structures_mesh": -0.34, "parting_Si2–Br4_Å": 4.9, "bonded": "Si to 1 Si and 2 Ti; Cl to 1 Ti; Br to 1 Ti"}}, "at_the_top": {"bonds_to_the_slab_Å": {"Si2–Ti(s)": [2.47, 3.06], "Cl3–Ti(s)": [2.43], "Br4–Ti(s)": [2.54]}, "own_bonds_Å": {"Cl1–Si2": 2.08, "Si2–Cl3": 2.32, "Si2–Br4": 2.9}, "bader_charge_e": -0.87, "bader_charges_e": {"Cl1": -0.71, "Si2": 1.05, "Cl3": -0.67, "Br4": -0.54}, "work_function_eV": {"clean": 4.38, "with_it": 4.92}, "d_band_centre_of_the_bonded_atoms_when_clean_eV": 1.04, "largest_move_of_a_slab_atom_Å": 0.15, "wavenumbers_cm-1": "76i 49 52 62 86 114 132 166 187 193 301 513", "structure_Å": "Cl1 0.00 0.00 3.60; Si2 -0.61 0.73 1.76; Cl3 -0.90 2.93 2.42; Br4 -3.43 0.47 2.37; Ti(s) 0.07 0.27 -0.58; Ti(s) -0.83 3.23 0.01; Ti(s) -4.43 0.02 0.07"}}, "run_times": ["a search for a fragment's poses with the learned potential PET-MAD (76 atoms): 841 s on 16 vCPUs (Intel Xeon).", "a search for a step's saddles with the learned potential PET-MAD (76 atoms): 1,200 s on 16 vCPUs (AMD EPYC).", "rev-vdW-DF2 search for a saddle and its ends in our DFT code, with the learned potential PET-MAD choosing the steps (76 atoms): 360 s on 16 vCPUs (AMD EPYC).", "rev-vdW-DF2 relaxation of a slab in our DFT code (72 atoms): 31 s on 16 vCPUs (AMD EPYC).", "rev-vdW-DF2 single point on a slab in our DFT code, with a search for lower electronic states, 3 runs (72 to 76 atoms): 14 to 344 s each on 16 vCPUs (AMD EPYC).", "r²SCAN+rVV10 single point on a slab in our DFT code, with a search for lower electronic states, 2 runs (72 to 76 atoms): 104 to 152 s each on 16 vCPUs (AMD EPYC).", "optB88-vdW single point on a slab in our DFT code, with a search for lower electronic states, 2 runs (72 to 76 atoms): 31 to 46 s each on 16 vCPUs (AMD EPYC).", "RPBE single point on a slab in our DFT code, with a search for lower electronic states, 2 runs (72 to 76 atoms): 24 to 40 s each on 16 vCPUs (AMD EPYC, Intel Xeon).", "searches for saddles and their ends with a learned potential, and not DFT (76 atoms): 15 s on one shared H100.", "rev-vdW-DF2 force constants of an adsorbate by finite differences in our DFT code (76 atoms): 349 s on 16 vCPUs (AMD EPYC)."]}